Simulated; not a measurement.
{"formula": "Ti2Ir5GaB2", "space_group": "P4/mbm", "property": "Bader charges", "method": {"name": "r²SCAN, with Bader's analysis of the density", "program": "our DFT code", "known_error": "In our tests on over 100 crystals, our DFT code's and VASP's mean charges of an element differed by 0.01 e in the median, and by about 0.3 e at most, in perchlorates, where our DFT code's match a calculation with all the electrons."}, "notes": ["Sites are numbered by element in the order of the structure's list, and are given only where an element's atoms differ by 0.05 e or more.", "A Bader charge is not an oxidation state: in a salt it's usually smaller, and in an alloy it also counts how the atoms share the space.", "Our own script averages the atoms' charges, and gives any maximum of the density on a bond between two like atoms of a non-metal or metalloid to those atoms.", "Electrons between the atoms, as in an electride, count as an atom's unless the density has a maximum there.", "The values leave out spin–orbit coupling."], "caution": "The crystal's structure or ground state is in some doubt; see the notes after the results.", "structure": {"cell": {"a": 9.142, "c": 3.079}, "sites": [["Ti", "4g", 0.1754, 0.6754, 0], ["Ir", "2c", 0, 0.5, 0.5], ["Ir", "8j", 0.0719, 0.2148, 0.5], ["Ga", "2a", 0, 0, 0], ["B", "4g", 0.3752, 0.8752, 0]], "relaxed_in": "r²SCAN", "starting_structure": "a calculated one from the Alexandria database"}, "values": {"mean_charges_e": {"Ti": 1.62, "Ir": -0.83, "Ga": 0.71, "B": 0.1}, "charges_of_unlike_sites_e": {"Ir1": -0.75, "Ir2": -0.85}, "mean_basin_volumes_Å3": {"Ti": 9.2, "Ir": 17.5, "Ga": 10.1, "B": 6.3}}, "ground_state": {"method": "r²SCAN", "program": "our DFT code", "energy_above_hull_meV_per_atom": 48, "magnetic_order": "antiferromagnetic"}, "notes_on_the_results": {"notes": ["The remaining notes are on the crystal's structure and ground state.", "DFT often gives a metal weak moments that the real one lacks, so this one's may not be real."]}, "run_times": {"this_property": ["Our DFT code, r²SCAN single point with Bader charges (20 atoms, 352 k-points, spin-polarised): 2.3 min on 16 vCPUs (AMD EPYC)."]}}